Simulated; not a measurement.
{"formula": "Ba2Pt2Al", "space_group": "C2/c", "property": "optical response and colour of a metal", "method": {"name": "r²SCAN", "program": "dft", "known_error": "In our tests on 21 metals, its reflectance near 633 nm missed the measured one by 4 percentage points in the median, but by 19 to 28 in copper, TiN and AuAl₂, and in an earlier test by 38 in VN."}, "notes": ["The spectrum is that of independent particles, without local fields or spin–orbit coupling. The free electrons' damping isn't calculated, but taken as 0.1 eV. The transitions between bands are smeared by 0.1 eV, and their lifetimes, which would smooth peaks and dips, are left out.", "A reflectance is a flat surface's at normal incidence, and the colour is that of its mirror reflection in daylight. They and ε are means over polarisations. The film is free-standing and has that mean ε, and the sunlight is AM1.5G. The sphere is far smaller than the wavelength, and a value for a range is a mean over photon energy.", "The lowest plasmon is taken as the first energy at which ε₁ rises through zero with an ε₂ under 2, or under 5 if that zero is sharp. The strongest peak of energy loss can lie far higher. Over 8 eV ε₁ often grazes zero, so the plasmon can be many eV wide, and another zero could have counted. Its energy hasn't been tested against measurement."], "structure": {"cell": {"a": 10.402, "b": 6.374, "c": 8.066, "beta": 101.49}, "sites": [["Ba", "8f", 0.1497, 0.1249, 0.1456], ["Pt", "8f", 0.1233, 0.3738, 0.5049], ["Al", "4e", 0, 0.5929, 0.25]], "relaxed_in": "r²SCAN", "starting_structure": "a calculated one from the Alexandria database"}, "values": {"unscreened_plasma_energy_of_free_electrons_eV": 2.16, "least_unscreened_plasma_energy_over_polarisations_eV": 1.78, "polarisation_of_plasmon_and_onset": "in the direction in which the crystal conducts best", "lowest_plasmon_eV": 16.56, "interband_onset_eV": null, "reflectance_percent": {"450 nm": 43, "550 nm": 53, "633 nm": 58, "650 nm": 58}, "permittivity_at_633_nm": {"ε1": -5.3, "ε2": 14}, "interband_ε2": {"0.5 eV": 58, "0.75 eV": 54, "1 eV": 40, "1.25 eV": 28, "1.5 eV": 22, "2 eV": 14, "3 eV": 7.0, "5 eV": 5.9}, "plasmonic_quality_−ε1/ε2_at_633_nm": 0.37, "colour_CIELAB": {"L*": 78, "a*": 1, "b*": 11, "C*": 11}, "sunlight_absorbed_by_an_opaque_piece_percent": 44, "daylight_through_a_10_nm_film_percent": 36, "width_of_hyperbolic_range_eV": 0.0, "absorption_of_a_small_sphere_in_water_um2_per_um3": {"400 to 700 nm": 25, "700 to 1350 nm": 5.3}, "mean_interband_ε2_from_800_to_2500_nm": 39}, "ground_state": {"method": "r²SCAN", "program": "dft", "energy_above_hull_meV_per_atom": 51, "magnetic_order": "none"}, "notes_on_the_results": {"notes": ["The free electrons' plasma energy is 2.16 eV (2.6 at 19° from c, 2.0 at 30° from a and 1.8 along b). The plasmon is given for light polarised in the direction in which the crystal conducts best. That polarisation's ε₁ first rises through zero at 0.23 eV, but with an ε₂ of 135 that is too damped to count as a plasmon. The lowest zero that is sharp, or has little loss, is the plasmon at 16.56 eV.", "Up to 8 eV, the mean ε₂ of the transitions between bands has a local peak of 8.5 at 3.8 eV. For light polarised in the direction in which the crystal conducts best, the ε₂ of the transitions between bands is already over 1 at 0.3 eV, the lowest energy that is looked at, so no onset is given. A clear window, in which it stays under 1 just above the plasmon, is looked for only where the plasmon lies under 5 eV.", "At 633 nm, by axis, ε is −12 + 13i at 36° from c, −2.2 + 14i along b and −1.6 + 16i at 47° from a. Depending on the polarisation, the reflectance runs from 51 to 69%, a contrast of 17 points by the unrounded values.", "The absorption of a small sphere of it in water has no strong, clear peak between 0.5 and 5 eV, but rises to 80 μm² per μm³ by 5 eV. The sphere's plasmon needs ε₁ near −3.5 and a small ε₂.", "From 2.57 eV to 4.50 eV, ε₁ is negative for one polarisation and positive for another, and that is the widest of several such stretches. But to count as hyperbolic it has to be larger in size than ε₂ in both, and no such range is 0.05 eV wide. Within that stretch it comes nearest at 3.11 eV, where ε is −2.9 + 6.8i at 26° from a and 2.7 + 6.3i along b."]}, "run_times": {"this_property": ["r²SCAN single point with independent-particle optics (10 atoms, 245 k-points, 173 bands, k·p interpolation between the k-points): 67 s on 16 vCPUs (Intel Xeon)."]}}